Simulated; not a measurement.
{"formula": "Y2Cu3AuGe4", "space_group": "P-4m2", "property": "optical response and colour of a metal", "method": {"name": "r²SCAN", "program": "dft", "known_error": "In our tests on 21 metals, its reflectance near 633 nm missed the measured one by 4 percentage points in the median, but by 19 to 28 in copper, TiN and AuAl₂, and in an earlier test by 38 in VN."}, "notes": ["The spectrum is that of independent particles, without local fields or spin–orbit coupling. The free electrons' damping isn't calculated, but taken as 0.1 eV. The transitions between bands are smeared by 0.1 eV, and their lifetimes, which would smooth peaks and dips, are left out.", "A reflectance is a flat surface's at normal incidence, and the colour is that of its mirror reflection in daylight. They and ε are means over polarisations. The film is free-standing and has that mean ε, and the sunlight is AM1.5G. The sphere is far smaller than the wavelength, and a value for a range is a mean over photon energy.", "r²SCAN puts the filled d bands of Cu too high, so any transitions from them begin too low, in a true metal by some tenths of an eV.", "The lowest plasmon is taken as the first energy at which ε₁ rises through zero with an ε₂ under 2, or under 5 if that zero is sharp. The strongest peak of energy loss can lie far higher. Over 8 eV ε₁ often grazes zero, so the plasmon can be many eV wide, and another zero could have counted. Its energy hasn't been tested against measurement."], "values": {"unscreened_plasma_energy_of_free_electrons_eV": 4.51, "least_unscreened_plasma_energy_over_polarisations_eV": 4.16, "polarisation_of_plasmon_and_onset": "across c", "lowest_plasmon_eV": 15.19, "interband_onset_eV": null, "reflectance_percent": {"450 nm": 55, "550 nm": 53, "633 nm": 55, "650 nm": 55}, "permittivity_at_633_nm": {"ε1": -0.95, "ε2": 20}, "interband_ε2": {"0.5 eV": 68, "0.75 eV": 38, "1 eV": 28, "1.25 eV": 21, "1.5 eV": 21, "2 eV": 20, "3 eV": 14, "5 eV": 9.1}, "plasmonic_quality_−ε1/ε2_at_633_nm": 0.05, "colour_CIELAB": {"L*": 78, "a*": 2, "b*": -1, "C*": 2}, "sunlight_absorbed_by_an_opaque_piece_percent": 40, "daylight_through_a_10_nm_film_percent": 23, "width_of_hyperbolic_range_eV": 0.0, "absorption_of_a_small_sphere_in_water_um2_per_um3": {"400 to 700 nm": 15, "700 to 1350 nm": 6.0}, "mean_interband_ε2_from_800_to_2500_nm": 32}, "structure": {"cell": {"a": 4.137, "c": 10.229}, "sites": [["Y", "2g", 0, 0.5, 0.2523], ["Cu", "1a", 0, 0, 0], ["Cu", "2g", 0, 0.5, 0.6287], ["Au", "1b", 0.5, 0.5, 0], ["Ge", "1c", 0.5, 0.5, 0.5], ["Ge", "1d", 0, 0, 0.5], ["Ge", "2g", 0, 0.5, 0.8562]], "relaxed_in": "r²SCAN", "starting_structure": "a calculated one from the Alexandria database"}, "ground_state": {"method": "r²SCAN", "program": "dft", "energy_above_hull_meV_per_atom": 60, "magnetic_order": "none"}, "notes_on_the_results": {"notes": ["The free electrons' plasma energy is 4.51 eV (4.7 across c and 4.2 along c). The plasmon is given for light polarised across c, where the crystal conducts best. With the transitions between bands, the lowest plasmon lies at 15.19 eV, where that polarisation's ε₁ rises through zero and ε₂, with the free electrons' part, is 0.66.", "For light polarised across c, the ε₂ of the transitions between bands is already over 1 at 0.3 eV, the lowest energy that is looked at, so no onset is given. A clear window, in which it stays under 1 just above the plasmon, is looked for only where the plasmon lies under 5 eV.", "At 633 nm, by axis, ε is −2.2 + 21i across c and 1.5 + 19i along c. Depending on the polarisation, it reflects 57% across c and 51% along c, a contrast of 5 points by the unrounded values.", "The absorption of a small sphere of it in water has no strong, clear peak between 0.5 and 5 eV, but rises to 57 μm² per μm³ by 5 eV. The sphere's plasmon needs ε₁ near −3.5 and a small ε₂.", "From 1.47 eV to 2.56 eV, ε₁ is negative for one polarisation and positive for another, and that is the widest of several such stretches. But to count as hyperbolic it has to be larger in size than ε₂ in both, and no such range is 0.05 eV wide. Within that stretch it comes nearest at 1.75 eV, where ε is −3.1 + 25i across c and 2.4 + 19i along c."]}, "run_times": {"this_property": ["r²SCAN single point with independent-particle optics (10 atoms, 384 k-points, 192-point k-mesh for the optics, 140 bands, k·p interpolation between the k-points): 62 s on 4 vCPUs (AMD EPYC)."]}}